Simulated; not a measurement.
{"formula": "Ta5VSb2", "space_group": "P-4m2", "property": "Bader charges", "method": {"name": "r²SCAN, with Bader's analysis of the density", "program": "our DFT code", "known_error": "In our tests on over 100 crystals, our DFT code's and VASP's mean charges of an element differed by 0.01 e in the median, and by about 0.3 e at most, in perchlorates, where our DFT code's match a calculation with all the electrons."}, "notes": ["Sites are numbered by element in the order of the structure's list, and are given only where an element's atoms differ by 0.05 e or more.", "A Bader charge is not an oxidation state: in a salt it's usually smaller, and in an alloy it also counts how the atoms share the space.", "Our own script averages the atoms' charges, and gives any maximum of the density on a bond between two like atoms of a non-metal or metalloid to those atoms.", "Electrons between the atoms, as in an electride, count as an atom's unless the density has a maximum there.", "The values leave out spin–orbit coupling."], "values": {"mean_charges_e": {"Ta": 0.32, "V": 0.59, "Sb": -1.1}, "charges_of_unlike_sites_e": {"Ta1": 0.26, "Ta2": 0.34}, "mean_basin_volumes_Å3": {"Ta": 17.0, "V": 12.4, "Sb": 22.4}}, "structure": {"cell": {"a": 5.241, "c": 5.178}, "sites": [["Ta", "1a", 0, 0, 0], ["Ta", "4k", 0.2505, 0.5, 0.2457], ["V", "1d", 0, 0, 0.5], ["Sb", "2g", 0, 0.5, 0.7415]], "relaxed_in": "r²SCAN", "starting_structure": "a calculated one from the Open Quantum Materials Database"}, "ground_state": {"method": "r²SCAN", "program": "our DFT code", "energy_above_hull_meV_per_atom": 25, "magnetic_order": "none"}, "run_times": {"this_property": ["Our DFT code, r²SCAN single point with Bader charges (8 atoms, 588 k-points): 67 s on 4 vCPUs (Intel Xeon)."]}}